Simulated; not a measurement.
{"formula": "Ti3Ta", "space_group": "Pmm2", "property": "Bader charges", "method": {"name": "r²SCAN, with Bader's analysis of the density", "program": "our DFT code", "known_error": "In our tests on over 100 crystals, our DFT code's and VASP's mean charges of an element differed by 0.01 e in the median, and by about 0.3 e at most, in perchlorates, where our DFT code's match a calculation with all the electrons."}, "notes": ["Sites are numbered by element in the order of the structure's list, and are given only where an element's atoms differ by 0.05 e or more.", "A Bader charge is not an oxidation state: in a salt it's usually smaller, and in an alloy it also counts how the atoms share the space.", "Our own script averages the atoms' charges, and gives any maximum of the density on a bond between two like atoms of a non-metal or metalloid to those atoms.", "Electrons between the atoms, as in an electride, count as an atom's unless the density has a maximum there.", "The values leave out spin–orbit coupling."], "caution": "The crystal's structure or ground state is in some doubt; see the notes after the results.", "values": {"mean_charges_e": {"Ti": 0.54, "Ta": -1.61}, "charges_of_unlike_sites_e": {"Ti1": 0.6, "Ti2": 0.61, "Ti3": 0.4}, "mean_basin_volumes_Å3": {"Ti": 14.5, "Ta": 26.9}}, "structure": {"cell": {"a": 2.793, "b": 4.736, "c": 5.314}, "sites": [["Ti", "1a", 0, 0, 0], ["Ti", "1b", 0, 0.5, 0.2749], ["Ti", "1c", 0.5, 0, 0.5073], ["Ta", "1d", 0.5, 0.5, 0.7774]], "relaxed_in": "r²SCAN", "starting_structure": "a calculated one from the Alexandria database"}, "ground_state": {"method": "r²SCAN", "program": "our DFT code", "energy_above_hull_meV_per_atom": 80, "magnetic_order": "ferrimagnetic", "kind_of_order_is_decided_in_this_method": false}, "notes_on_the_results": {"notes": ["The remaining notes are on the crystal's structure and ground state.", "The magnetic order is undecided, since the lowest states are too close to rank with confidence. DFT often gives a metal weak moments that the real one lacks, so this one's may not be real."]}, "run_times": {"this_property": ["Our DFT code, r²SCAN single point with Bader charges (4 atoms, 2,880 k-points, spin-polarised): 32 s on 16 vCPUs (AMD EPYC)."]}}